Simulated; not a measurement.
{"formula": "C5H4O2", "space_group": "Pna2_1", "property": "electric field gradients and quadrupole couplings", "method": {"name": "r²SCAN+rVV10", "program": "dft", "known_error": "In our tests on 74 crystals, 83 quadrupole couplings of various elements lay typically 10% from the measured ones, and within 25% four times in five, though small ones can be far off."}, "notes": ["The gradients are for atoms at rest. Vzz is the tensor's principal value of largest size. A coupling is the size of eQVzz/h, for the isotope's tabulated quadrupole moment Q (Stone, IAEA, INDC(NDS)-0833, 2021). A site's number counts its element's sites in the structure's order.", "Our tests had no ²H. Where water or a CH₃, NH₃ or NH₄ group turns, a measured coupling is an average, and can be far smaller.", "The remaining notes are on the crystal's structure and ground state.", "In a crystal of molecules, the gap in r²SCAN+rVV10 was typically 35 to 45% narrower than by G₀W₀ in our tests."], "caution": "The crystal's structure or ground state is in some doubt; see the notes after the results.", "values": {"sites": {"C1": {"Vzz_1e21_V_per_m2": 1.95, "asymmetry": 0.8}, "C2": {"Vzz_1e21_V_per_m2": 4.37, "asymmetry": 0.15}, "C3": {"Vzz_1e21_V_per_m2": -3.9, "asymmetry": 0.19}, "C4": {"Vzz_1e21_V_per_m2": 2.19, "asymmetry": 0.24}, "C5": {"Vzz_1e21_V_per_m2": -4.23, "asymmetry": 0.09}, "H1": {"Vzz_1e21_V_per_m2": 2.82, "asymmetry": 0.05, "isotope": "2H", "quadrupole_coupling_size_MHz": 0.195, "highest_NQR_line_MHz": 0.149}, "H2": {"Vzz_1e21_V_per_m2": 2.84, "asymmetry": 0.02, "isotope": "2H", "quadrupole_coupling_size_MHz": 0.196, "highest_NQR_line_MHz": 0.148}, "H3": {"Vzz_1e21_V_per_m2": 2.93, "asymmetry": 0.06, "isotope": "2H", "quadrupole_coupling_size_MHz": 0.202, "highest_NQR_line_MHz": 0.155}, "H4": {"Vzz_1e21_V_per_m2": 2.77, "asymmetry": 0.1, "isotope": "2H", "quadrupole_coupling_size_MHz": 0.191, "highest_NQR_line_MHz": 0.148}, "O1": {"Vzz_1e21_V_per_m2": -13.4, "asymmetry": 0.27, "Vzz_axis": "at 88° to its shortest bond (to C)", "isotope": "17O", "quadrupole_coupling_size_MHz": 8.26, "highest_NQR_line_MHz": 2.45}, "O2": {"Vzz_1e21_V_per_m2": 14.1, "asymmetry": 0.1, "Vzz_axis": "at 27° to its shortest bond (to C)", "isotope": "17O", "quadrupole_coupling_size_MHz": 8.72, "highest_NQR_line_MHz": 2.61}}}, "structure": {"cell": {"a": 19.079, "b": 3.751, "c": 5.834}, "sites": [["C", "4a", 0.0631, 0.1691, 0], ["C", "4a", 0.0838, 0.3462, 0.1918], ["C", "4a", 0.1125, 0.0772, 0.8255], ["C", "4a", 0.1548, 0.4475, 0.2215], ["C", "4a", 0.2004, 0.3724, 0.0516], ["H", "4a", 0.0093, 0.0858, 0.9764], ["H", "4a", 0.0461, 0.4109, 0.3244], ["H", "4a", 0.1714, 0.5867, 0.374], ["H", "4a", 0.2554, 0.4426, 0.0508], ["O", "4a", 0.1026, 0.9033, 0.6523], ["O", "4a", 0.181, 0.1998, 0.8595]], "relaxed_in": "r²SCAN+rVV10", "starting_structure": "a measured one from the Crystallography Open Database"}, "ground_state": {"method": "r²SCAN+rVV10", "program": "dft", "energy_above_hull_meV_per_atom": 294, "magnetic_order": "none"}, "notes_on_the_results": {"notes": ["By Löwdin's projections, O1's p orbital along the axis of Vzz holds 1.80 electrons, and the two across it 1.49 each on average; O2's p orbital along the axis of Vzz holds 1.28 electrons, and the two across it 1.68 each on average. These counts move charge from anions to cations, so they compare only between sites with like neighbours, and to about 0.03 electron. In our tests such counts followed large changes of a gradient, but not always those of about 10%.", "The remaining notes are on the crystal's structure and ground state.", "Its volume ends 5% smaller than in the measured structure from which it began. The calculation leaves out thermal and zero-point expansion.", "Another structure of this formula, one from the Materials Project in space group P-1, whose strongest bonds, judged by their lengths, form chains, lies 71 meV per atom below the crystal."]}, "run_times": {"this_property": ["r²SCAN+rVV10 single point with electric field gradients (44 atoms, 120 k-points): 20 s on 16 vCPUs (AMD EPYC).", "r²SCAN+rVV10 single point (44 atoms, 120 k-points): 31 s on 16 vCPUs (AMD EPYC).", "Together these used 14 vCPU-minutes."]}}